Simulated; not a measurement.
{"formula": "TlNiAu2O6", "space_group": "C2/c", "property": "Mössbauer parameters", "of": {"nucleus": "197Au"}, "method": {"name": "r²SCAN", "program": "dft", "known_error": "Those of linear gold(I) were 11 to 38% too small, and those of square-planar gold(III) up to 1.9 mm/s off, most of all where the measured one is near zero. These runs use the DFT code's usual PAW data, as the ground state did."}, "notes": ["The hyperfine field rests on the calculated magnetic order, leaves out its orbital and dipolar parts, which can be as large, and isn't given as a value. It has hardly been tested at this nucleus, and may be several times off.", "Spin–orbit coupling is left out, which can move the gradients at and beside Tl and Au. In our tests it moved some heavy elements' by next to nothing, and Bi's in Bi₂Se₃ by over half.", "The gradients are those of the magnetic state, whose order, uneven filling of the orbitals or slight distortion can give a site a gradient or an asymmetry that the structure's symmetry forbids.", "The remaining notes are on the crystal's structure and ground state.", "In our tests on oxides, the gap in r²SCAN with a U missed measured ones by 0.5 eV on average, and was about as often too wide as too narrow.", "r²SCAN+U can choose the wrong magnetic order, or give one to a crystal that really has none."], "caution": "The crystal's structure or ground state is in some doubt; see the notes after the results.", "values": {"sites": {"Au": {"isomer_shift_mm_per_s": null, "quadrupole_splitting_mm_per_s": 1.22, "Vzz_1e21_V_per_m2": 11.4, "asymmetry": 0.24, "Vzz_axis": "at 66° to its shortest bond (to O)", "contact_hyperfine_field_T": null}}}, "structure": {"cell": {"a": 11.969, "b": 7.056, "c": 6.048, "beta": 104.98}, "sites": [["Tl", "4e", 0, 0.1352, 0.25], ["Ni", "4e", 0, 0.6074, 0.25], ["Au", "8f", 0.2493, 0.1411, 0.7615], ["O", "8f", 0.0798, 0.1892, 0.6536], ["O", "8f", 0.0826, 0.4133, 0.1282], ["O", "8f", 0.1933, 0.1116, 0.3121]], "relaxed_in": "r²SCAN+U (U = 2.4 eV on Ni)", "starting_structure": "a calculated one from the Alexandria database"}, "ground_state": {"method": "r²SCAN+U", "program": "dft", "energy_above_hull_meV_per_atom": 61, "magnetic_order": "ferromagnetic"}, "notes_on_the_results": {"notes": ["The parameters are for atoms at rest. Velocities are for the γ ray of 77.3 keV. They are calculated without the U, on the structure and in the magnetic order that r²SCAN+U gave. The splitting has the sign of eQVzz, for the ground level's tabulated quadrupole moment Q of +547 mb (Stone, IAEA, INDC(NDS)-0833, 2021).", "At Au the isomer shift comes out as +1.22 mm/s.", "At Au the calculation gives a contact hyperfine field of +2.9 T, counted as positive along the crystal's net spin moment.", "By Löwdin's projections in the DFT code, Au's d orbitals hold 8.95 electrons, and dxy + dx²−y² − (dxz + dyz)/2 − dz² is −0.11, with z along the axis of Vzz. These counts move charge from anions to cations, so they compare only between sites with like neighbours, and to about 0.03 electron. A positive imbalance makes Vzz more positive, but uneven p orbitals, which aren't counted, often outweigh it.", "The isomer shift is against a source in Pt, from the density at the nucleus by a straight line that is fitted to the measured shifts of 12 sites. It misses those by nearly a fifth of their range, so the shift isn't given as a value.", "The remaining notes are on the crystal's structure and ground state.", "The electrons with a U may settle in several states, and this is the lowest that a search found in this cell."]}, "run_times": {"this_property": ["r²SCAN single point with electric field gradients (20 atoms, 144 k-points, spin-polarised): 3.2 min on 4 vCPUs (Intel Xeon).", "r²SCAN single point (20 atoms, 48 k-points, spin-polarised): 98 s on 4 vCPUs (Intel Xeon).", "r²SCAN single point, 2 runs (20 atoms, 144 k-points, spin-polarised): 54 to 57 s each on 16 vCPUs (Intel Xeon).", "Together these used 49 vCPU-minutes."]}}